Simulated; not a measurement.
{"material": "amorphous As₃₄Sb₈Te₅₈", "nominal_atomic_percent": {"As": 34.0, "Sb": 8.0, "Te": 58.0}, "how_its_cells_were_made": "A learned potential (a NEP) cooled 6 melts of about 100 atoms (starting temperature 1200 K) at 0.7 to 2.1 K/ps, under 0.3 GPa, and another, PET-MAD, annealed them. VASP, in r²SCAN+rVV10 without spin, then relaxed each glass's atoms and volume at 0 K. The melts were cooled under a load, which was chosen to bring six trial glasses near their measured densities. So fast a quench leaves more disorder than a real glass has, and the composition may really crystallise or unmix.", "cell": "Number 1 of 6. One cell's values scatter about the glass's.", "atoms_in_the_cell": {"As": 34, "Sb": 8, "Te": 58}, "structure": {"method": "A learned potential's quench, last relaxed in r²SCAN+rVV10 by our DFT code.", "cubic_cell_side_angstrom": 14.856, "positions_angstrom": {"As": [[7.09, 7.74, 0.08], [12.19, 14.43, 3.79], [6.75, 6.43, 7.03], [5.43, 8.14, 8.26], [8.5, 9.82, 9.53], [2.47, 12.08, 14.35], [9.46, 13.9, 13.6], [3.36, 8.69, 0.53], [8.43, 3.05, 8.55], [6.78, 0.0, 0.99], [3.55, 10.99, 1.43], [8.53, 1.3, 10.3], [1.94, 11.53, 8.35], [9.21, 11.88, 4.21], [8.85, 7.73, 6.64], [5.1, 8.48, 13.63], [7.42, 6.04, 10.53], [5.87, 11.55, 0.89], [7.2, 2.41, 0.44], [10.28, 1.81, 7.32], [14.48, 1.45, 9.84], [9.73, 11.52, 6.65], [6.61, 8.41, 10.43], [7.84, 9.93, 7.15], [6.46, 0.19, 3.47], [10.8, 0.52, 9.41], [6.03, 10.74, 13.42], [4.71, 3.87, 8.19], [4.07, 11.83, 12.47], [11.59, 2.92, 4.06], [0.4, 10.26, 5.23], [2.0, 13.57, 6.94], [9.71, 14.29, 4.0], [2.13, 8.7, 6.14]], "Sb": [[3.25, 0.85, 10.37], [12.04, 5.0, 7.78], [14.37, 8.0, 8.7], [2.96, 3.99, 14.4], [10.57, 4.97, 0.79], [14.37, 6.31, 14.65], [14.83, 12.42, 1.56], [11.04, 10.39, 14.15]], "Te": [[5.04, 11.63, 8.73], [12.66, 11.93, 3.34], [12.68, 7.94, 12.65], [9.23, 2.87, 12.24], [5.91, 3.45, 2.51], [6.45, 2.15, 7.08], [9.69, 2.27, 1.34], [5.53, 7.16, 4.83], [13.75, 2.53, 5.56], [3.81, 0.09, 3.27], [1.01, 4.0, 1.59], [6.97, 9.48, 2.03], [1.5, 12.92, 10.54], [5.49, 2.88, 10.7], [1.07, 1.61, 12.07], [4.55, 14.06, 7.42], [4.26, 0.16, 0.21], [8.68, 5.76, 3.26], [2.24, 2.82, 8.39], [5.49, 5.2, 12.22], [2.15, 12.21, 4.66], [13.41, 12.73, 13.95], [14.59, 8.27, 2.69], [3.52, 6.53, 9.06], [1.73, 6.04, 12.9], [13.16, 6.75, 5.81], [4.59, 5.56, 1.32], [6.61, 12.55, 4.37], [11.56, 8.46, 1.47], [12.58, 4.97, 2.82], [1.9, 7.15, 3.96], [4.31, 9.73, 5.09], [9.22, 12.14, 0.65], [8.81, 14.73, 6.44], [1.59, 9.66, 13.69], [14.26, 11.18, 7.51], [0.59, 0.18, 2.26], [10.4, 12.37, 11.7], [10.2, 6.99, 8.78], [3.77, 4.22, 5.24], [13.9, 5.47, 9.89], [5.26, 14.2, 12.5], [10.21, 8.23, 3.98], [2.84, 1.59, 5.62], [7.49, 12.16, 10.2], [1.94, 8.56, 10.07], [12.65, 4.22, 13.63], [13.02, 14.75, 6.25], [11.62, 9.82, 6.18], [8.77, 8.76, 13.06], [14.1, 2.1, 0.47], [9.58, 4.22, 5.33], [9.38, 5.97, 12.3], [13.76, 13.78, 10.08], [11.75, 0.0, 14.69], [12.1, 2.33, 10.78], [0.85, 5.2, 5.73], [13.41, 9.78, 10.74]]}}, "density": {"method": "The volume that VASP's r²SCAN+rVV10 gave after the learned potential's quench.", "known_error": "It was about 4% under the measured density in 32 chalcogenide glasses and films.", "g_per_cm3": 5.53}, "thermal_conductivity": {"method": "Calculated by the harmonic theory of Allen and Feldman, in r²SCAN+rVV10 without spin, by our plane-wave PAW DFT code. That relaxed the cell's atoms again at its volume, to 0.003 eV/Å, and found its force constants by perturbation theory, at 300 eV and Γ. They were interpolated to 4×4×4 wavevectors. The long-ranged forces of the Born charges are left out in this cell, where the filled and empty levels at that k-point, which may be a defect's, lie within 0.5 eV, and the levels there are smeared by 0.05 eV. A mode's diffusivity sums its couplings to the others by the heat flux, and we gave that sum's delta function a Gaussian's standard deviation of 0.29 meV, which is four spacings of the lower half of the modes. The modes have Bose–Einstein statistics, and the structure is frozen at every temperature. Anharmonicity, the long free paths of sound waves, any electrons' heat and a film's interfaces are left out.", "known_error": "It usually reads low, and it failed its check on changes. For about 35 chalcogenide glasses and films at room temperature, it gave a median of about 0.75 of the measured value, and 0.6 to 1.15 for eight in ten. Most bulk selenides read about 0.7, as did Ge₂Sb₂Te₅, the best-measured film, while one laboratory's films and two Te-rich glasses mostly read high. It followed the changes among bulk Ge–Ga–Se glasses, but among like tellurides it did worse than assuming none. Other temperatures are unchecked, and many such glasses soften or crystallise below 600 K.", "cautions": ["Some of these results are doubtful; see the notes after them."], "at_300_k_w_per_m_k": 0.146, "along_x_y_and_z_at_300_k_w_per_m_k": [0.141, 0.145, 0.151], "by_temperature_w_per_m_k": {"100 K": 0.138, "150 K": 0.142, "200 K": 0.144, "250 K": 0.145, "300 K": 0.146, "400 K": 0.146, "500 K": 0.146, "600 K": 0.146}, "notes_on_the_results": {"cautions": ["In this cell, some interpolated modes away from Γ are imaginary, and are left out."]}}, "notes_on_the_results": {"remarks": ["1 of the 6 melts showed Bragg peaks at first, and ended amorphous only when cooled again, faster."]}, "run_times": ["r²SCAN+rVV10 relaxation, perturbation theory and Allen–Feldman sums in our DFT code (100 atoms): 2,987 s on 16 vCPUs (AMD EPYC)."]}